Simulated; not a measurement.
{"formula": "Tl2BiScTe4", "space_group": "P2/m", "property": "Bader charges", "method": {"name": "r²SCAN+rVV10, with Bader's analysis of the density", "program": "our DFT code", "known_error": "In our tests on over 100 crystals, our DFT code's and VASP's mean charges of an element differed by 0.01 e in the median, and by about 0.3 e at most, in perchlorates, where our DFT code's match a calculation with all the electrons."}, "notes": ["Sites are numbered by element in the order of the structure's list, and are given only where an element's atoms differ by 0.05 e or more.", "A Bader charge is not an oxidation state: in a salt it's usually smaller, and in an alloy it also counts how the atoms share the space.", "Our own script averages the atoms' charges, and gives any maximum of the density on a bond between two like atoms of a non-metal or metalloid to those atoms.", "The values leave out spin–orbit coupling.", "The remaining notes are on the crystal's structure and ground state.", "Without spin–orbit coupling, the gap in r²SCAN+rVV10 of a compound of Pb, Bi or Po can be far wider than the real one, as it is in PbTe and Bi₂Te₃.", "With spin–orbit coupling a gap in r²SCAN+rVV10 is usually too narrow, so it needn't be nearer the real one than the gap without."], "values": {"mean_charges_e": {"Tl": 0.47, "Bi": 0.84, "Sc": 1.7, "Te": -0.87}, "charges_of_unlike_sites_e": {"Te1": -0.79, "Te2": -0.95}, "mean_basin_volumes_Å3": {"Tl": 31.7, "Bi": 26.1, "Sc": 12.4, "Te": 40.7}}, "structure": {"cell": {"a": 7.632, "b": 4.368, "c": 8.323, "beta": 107.47}, "sites": [["Tl", "1a", 0, 0, 0], ["Tl", "1e", 0.5, 0.5, 0], ["Bi", "1f", 0, 0.5, 0.5], ["Sc", "1g", 0.5, 0, 0.5], ["Te", "2m", 0.2549, 0, 0.7171], ["Te", "2n", 0.2774, 0.5, 0.2913]], "relaxed_in": "r²SCAN+rVV10", "starting_structure": "a calculated one from the Alexandria database"}, "ground_state": {"method": "r²SCAN+rVV10", "program": "our DFT code", "energy_above_hull_meV_per_atom": 9, "magnetic_order": "none"}, "notes_on_the_results": {"notes": ["The remaining notes are on the crystal's structure and ground state.", "Spin–orbit coupling takes the ground state's density of states at the Fermi level from 0.00 to 0.03 per eV per atom."]}, "run_times": {"this_property": ["Our DFT code, r²SCAN+rVV10 single point with Bader charges (8 atoms, 144 k-points): 33 s on 4 vCPUs (Intel Xeon)."]}}